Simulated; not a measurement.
{"formula": "Rb6PtSn", "space_group": "Amm2", "property": "vacancy", "of": {"defect": "Pt vacancy", "charge": 0}, "method": {"name": "r²SCAN supercell, relaxed in a fixed cell", "program": "dft", "known_error": "In 25 pure metals the vacancy's energy was 0.3 eV from the measured one on average and up to 1.1 eV off; no alloy or metallic compound was checked, and of magnetic compounds only two oxides, whose O vacancies were 0.3 and 0.9 eV too high."}, "notes": ["The values leave out spin–orbit coupling."], "caution": "Some of these results are doubtful; see the notes after them.", "values": {"formation_energy_with_its_atom_put_in_its_element_eV": null, "element_as": null, "change_of_net_moment_muB": null}, "structure": {"cell": {"a": 4.673, "b": 14.685, "c": 15.653}, "sites": [["Rb", "2a", 0, 0, 0], ["Rb", "2b", 0.5, 0, 0.2836], ["Rb", "4d", 0, 0.2065, 0.8252], ["Rb", "4e", 0.5, 0.1357, 0.5959], ["Pt", "2a", 0, 0, 0.7294], ["Sn", "2b", 0.5, 0, 0.8014]], "relaxed_in": "r²SCAN", "starting_structure": "a calculated one from the Alexandria database"}, "ground_state": {"method": "r²SCAN", "program": "dft", "energy_above_hull_meV_per_atom": 47, "magnetic_order": "ferromagnetic", "kind_of_order_is_decided_in_this_method": false}, "notes_on_the_results": {"notes": ["Those differ slightly, which adds to the error of any difference between the runs, and can by itself fail a check.", "Its energy isn't settled. Of the 36 atoms over 5.8 Å away, it moves 11 by more than the 0.5 Å that is allowed. The largest such move is Rb's 1.80 Å, so the supercell may be too small for it, or the crystal unstable. The crystal itself has a lower form, into which the defect lets it relax. With the atom put back, the supercell of 48 atoms relaxes to 6 meV per atom under the crystal, or 0.29 eV in all. There Rb has moved furthest, by 2.51 Å, and to within 0.1 Å the space group is Cm. In a metal, so small a gain may come from the sampling of k-points. In a supercell of 48 atoms that repeats every 14.7 Å, the calculation gave 0.91 eV for the vacancy, against fcc Pt (space group Fm-3m). The vacancy is set against the supercell relaxed without it, which lies 0.29 eV under the undistorted crystal. The cell's net moment changed by −1.49 μB. A lone vacancy's energy in this crystal may be very different, so nothing here counts as a value. A learned potential (PET-OMat) gave DFT its first guess.", "The remaining notes are on the crystal's structure and ground state.", "The magnetic order is undecided, since no order with opposed spins was tried. DFT often gives a metal weak moments that the real one lacks, so this one's may not be real."]}, "run_times": {"this_property": ["The learned potential PET-OMat, relaxations of a supercell with a vacancy (47 atoms, 1 defect position): 88 s on 16 vCPUs (AMD EPYC).", "r²SCAN relaxation in a fixed cell, 4 runs (9 k-points, spin-polarised): from 6.9 min (47 atoms, 5 steps) to 25 min (48 atoms, 20 steps) on 16 vCPUs, summing to 63 min.", "r²SCAN single point (8 atoms, 288 k-points, spin-polarised): 1.8 min on 16 vCPUs (Intel Xeon).", "r²SCAN single point (8 atoms, 54 k-points, spin-polarised): 81 s on 4 vCPUs (Intel Xeon).", "r²SCAN single point, 2 runs (48 k-points, spin-polarised): 22 min (47 atoms) and 50 min (48 atoms) on 32 vCPUs (Intel Xeon).", "r²SCAN single point, with its SCF unconverged, 2 runs (47 atoms, 9 k-points, spin-polarised): 22 to 36 min each on 16 vCPUs (Intel Xeon).", "r²SCAN single point, 2 runs (47 atoms, 9 k-points, spin-polarised): 79 min to 2.8 h each on 32 vCPUs (Intel Xeon).", "Together these used 203 vCPU-hours.", "Its runs, timed or not, include those on the perfect crystal, but not any shared ones behind its element's energy."]}}